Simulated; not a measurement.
{"film": "amorphous In–Ga–Zn oxide (In:Ga:Zn = 4:2:3)", "defect": "one added H", "method": "Plane-wave PAW DFT in VASP 6.6.1, with the potentials In_d, Ga_d_GW, Zn, O and H, at 450 eV, in a periodic amorphous cell of about 72 metal atoms, made self-consistent at the one k-point (¼, ¼, ¼). Each run begins with a rough one in PBEsol, which in a charged cell gives a BRMIX warning, as it starts from neutral atoms. Every run is a single point at a structure that r²SCAN relaxed in our DFT code, in a cell that a learned potential had quenched. A defect's structure is a minimum from a search about one site. It needn't be the lowest there, nor its charge the stable one. The cell has one defect for about 100 O, and a uniform background cancels any charge. Its O are matched to the perfect film's by the least movement, which also names any vacant site, and a distance from the defect is from the nearest of that site and its H. r²SCAN and LAK are meta-GGAs, and HSE06 is a screened hybrid. A quadrupole coupling, as NMR sees it, is C_Q = eQV_zz/h, where V_zz is the largest principal value in size of the electric field gradient at the nucleus, with the atoms at rest and no spin. η is that tensor's asymmetry, from 0 to 1, and near 1 the sign of C_Q means little. Q is 2.85783 for ²H, −25.58 for ¹⁷O, 772 for ¹¹⁵In, 107 for ⁷¹Ga and 122 for ⁶⁷Zn, in mb (Pyykkö, Mol. Phys. 116, 1328, 2018), the last good to 8%. The cores are frozen, so their polarisation is left out. The atoms described are any H, any hydroxyl's O, the nearest metal to any H on metal and, where electrons are trapped, the nearby metal or pair of metals whose spheres gain most s electrons in r²SCAN. Beside an H, those must also match the metals that hold the electrons in our DFT code. If that leaves no O or no metal, the most changed one is added, which is that within 4 Å whose 1s level the defect moves most, up or down. In, Ga and Zn count as bonded to O within 2.65, 2.35 and 2.5 Å, and to H within 2.45, 2.2 and 2.25, and H to O within 1.3.", "film's_making": "The film is modelled by 6 cubic, periodic and stoichiometric cells of 168 atoms, with no surface and no hydrogen of their own. A learned potential cooled each from a melt, at 10 K/ps from 1,900 to 700 K, at no pressure. 2 more of this film's cells were dropped for beginning to crystallise. r²SCAN relaxed the cells to zero pressure, though a cube keeps a shear stress of about 1 GPa, and aged them: it put a vacancy (neutral, and +2) or a proton at each O, or a hydride beside each metal atom, relaxed, undid that and relaxed again, and kept any form that was over 0.04 eV lower with no O–O or metal–metal bond. A wider search can still find lower ones. A sputtered or ALD film isn't made so, and its structure may differ.", "known_errors": "Against PySCF's r²SCAN with all electrons in 11 small molecules, the gradients at In, Ga and Zn were on average 10 to 12% too small with the usual potentials, and 2 to 4% with semicore ones, which free the next s and p shells. With either they were about 4% too small at O, and 3% too large at H. In four cells of amorphous InGaZnO₄, semicore potentials raised In's by 10%, Ga's by 9% and Zn's by 4%. No value here is corrected for that. In five defects' cells with the usual potentials, a cutoff of 600 eV or four k-points moved an element's in r²SCAN by under 1% on average. No larger cell was tried, and no second code has repeated a film.", "lab_check": "Against seven measured couplings of Zn, Ga and O in crystalline oxides and hydroxides, r²SCAN's median miss was 20%, which misses our bar of 15%, LAK's 20% and HSE06's 18%. r²SCAN's were 20 to 26% too small at three Ga, 43% at the one Zn, and up to 17% too large at three O. With semicore potentials, which we tried afterwards, its median miss was 18%. We found none at In or H, or in a film.", "series": "Quadrupole couplings: added H atoms in amorphous In–Ga–Zn oxide (In:Ga:Zn = 4:2:3)", "cell": {"name": "cell 4, site 127", "atoms_with_no_defect": "In32 Ga16 Zn24 O96", "side_Å": 12.96, "film's_density_g/cm³": 6.04}, "charge": "−1", "hydrogen_is": "H on metal", "atoms_within_4_Å_of_the_defect_or_described_below,_by_their_numbers_in_this_cell,_xyz_in_Å": "H 168: 0.00 0.00 0.00; Zn 59: -1.17 0.00 -1.05; In 21: 1.24 1.73 0.23; O 92: 2.46 0.05 -0.51; O 155: -0.46 2.05 1.48; O 162: -2.16 -1.55 -0.30; O 112: 0.58 -1.58 2.20; In 4: 0.07 0.50 2.88; In 15: -1.38 -2.09 1.61; O 135: 0.80 2.40 -1.68; O 165: -0.76 -0.15 -3.00; O 121: 2.06 0.77 2.19; In 24: 2.57 -1.13 1.37; O 127: -1.92 -0.26 2.70; O 133: -2.69 1.16 -1.68; Zn 52: -2.27 2.49 1.18; O 131: 0.90 -2.73 -2.19; In 8: 2.75 -1.52 -1.90; Zn 57: 0.89 -3.65 -0.46; O 147: 2.59 -2.81 0.11; In 3: 0.74 1.27 -3.54", "about_this_form": ["This form came from a search for H on metal, which usually isn't the lowest at this charge: in r²SCAN a hydroxyl beside a metal–metal bond is often lower."], "nuclei": [{"nucleus": "²H of atom 168", "is": "an H on metal", "neighbours_(and_how_many_O_each_metal_has)": "Zn at 1.57 Å (3 O), In at 2.14 Å (5 O); nearest O at 2.51 and 2.57 Å", "C_Q_MHz": {"r²SCAN": 0.068, "LAK": 0.071, "HSE06": 0.069}, "η": {"r²SCAN": 0.3, "LAK": 0.3, "HSE06": 0.3}}, {"nucleus": "¹⁷O of atom 155", "is": "the most changed O within 4 Å", "neighbours_(and_how_many_O_each_metal_has)": "Zn at 1.90 Å (4 O), In at 2.13 Å (5 O), In at 2.15 Å (6 O)", "from_the_defect_Å": 2.57, "in_the_perfect_film": "Zn at 1.99 Å (4 O), Zn at 2.03 Å (4 O), In at 2.17 Å (5 O), In at 2.30 Å (6 O)", "moved_from_there_Å": 1.1, "in_the_perfect_film_in_r²SCAN": {"C_Q_MHz": 3.12, "η": 0.28}, "C_Q_MHz": {"r²SCAN": 4.56, "LAK": 4.29, "HSE06": 4.76}, "η": {"r²SCAN": 0.67, "LAK": 0.7, "HSE06": 0.64}}, {"nucleus": "⁶⁷Zn of atom 59", "is": "the nearest metal to an H on metal", "neighbours": "O at 1.99, 2.00 and 2.02 Å; H at 1.57 Å; nearest metal In at 3.06 Å", "from_the_defect_Å": 1.57, "in_the_perfect_film": "O at 1.98, 1.99, 2.01 and 2.02 Å; nearest metal Zn at 3.10 Å", "moved_from_there_Å": 0.29, "in_the_perfect_film_in_r²SCAN": {"C_Q_MHz": 15.4, "η": 0.74}, "C_Q_MHz": {"r²SCAN": -24.3, "LAK": -24.6, "HSE06": -25.5}, "η": {"r²SCAN": 0.84, "LAK": 0.85, "HSE06": 0.81}}], "other_atoms_within_4_Å": {"columns": "the atom (and its neighbours), its distance from the defect in Å, C_Q in MHz in the perfect film in r²SCAN, the same here in r²SCAN, LAK and HSE06, and η here in r²SCAN", "rows": ["In 21 (5 O and 1 H, was 5 O) 2.14 202 -155 -153 -163 0.25", "O 92 (In3Zn) 2.51 -3.55 -3.62 -3.42 -3.82 0.54", "O 162 (InGaZn) 2.68 5.05 4.57 4.17 4.85 0.42", "O 112 (In3Ga) 2.77 2.01 2.00 1.91 2.03 0.65", "In 4 (6 O) 2.92 272 -123 -123 -129 0.77", "In 15 (6 O) 2.98 93 158 156 164 0.40", "O 135 (In3) 3.03 3.66 3.59 3.20 3.85 0.48", "O 165 (In3Zn) 3.09 1.66 -1.73 -1.60 -1.87 0.46", "O 121 (In4) 3.10 -3.40 -3.21 -3.06 -3.36 0.28", "In 24 (6 O) 3.13 116 142 141 148 0.64", "O 127 (In3Zn) 3.32 2.00 2.21 2.15 2.24 0.08", "O 133 (In2Zn2) 3.38 -1.66 -1.66 -1.64 -1.61 0.88", "Zn 52 (4 O) 3.57 14.7 -28.9 -29.4 -30.4 0.70", "O 131 (In2Zn2) 3.61 2.81 2.86 2.56 3.08 0.78", "In 8 (6 O) 3.67 -162 -174 -174 -182 0.21", "Zn 57 (4 O) 3.79 -19.4 -19.6 -19.8 -20.5 0.25", "O 147 (In3Zn) 3.83 2.61 2.64 2.44 2.82 0.62", "In 3 (6 O) 3.84 -181 -177 -178 -187 0.47"]}, "run_times": ["r²SCAN ground state, with core levels and field gradients, in VASP, 2 runs (168 to 169 atoms): 431 to 751 s each on 16 vCPUs (AMD EPYC, Intel Xeon).", "LAK ground state, with core levels and field gradients, in VASP (169 atoms): 636 s on 16 vCPUs (Intel Xeon).", "HSE06 ground state, with core levels and field gradients, in VASP (169 atoms): 3,104 s on 16 vCPUs (AMD EPYC)."]}